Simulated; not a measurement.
{"formula": "Mo2Se3S", "space_group": "P3m1", "property": "point defect", "of": {"defect": "Mo vacancy", "site": ["Mo", "1b", "1/3", "2/3", 0.4902]}, "method": {"name": "HSE06 supercell at one k-point, with the atoms held where r²SCAN+rVV10 left them after a search in PBEsol, and corrected for its size", "program": "VASP 6.6.1, with our DFT code for the band gap and the permittivities, and pydefect 0.10.1 for the correction", "known_error": "This sort of defect wasn't checked systematically, but donors' levels deeper than 0.1 eV were 0.3 eV from measured ones on average, and anion vacancies' 0.5 eV."}, "notes": ["Charges from +2 to −4 were calculated, in a supercell of 54 atoms whose images lie 9.8 Å apart. There, at one mean-value k-point, away from Γ, VASP relaxed 50 defect structures with PBEsol, and then, with r²SCAN+rVV10, the best at each charge that the defect held. A relaxation stops, often at its first step in the second functional, once it is predicted to gain under 4 meV more in the first or 8 meV in the second, and that gain is counted. One that runs out of steps may have up to 50 meV left. The size correction (after Kumagai and Oba) uses a static permittivity of 6.6 to 16.1 by axis. Of two sites it is on the one that is lowest at a charge of −4, by 0.26 eV in PBEsol. Its other charges were started only there, and on another site its levels may differ.", "Each charge's spin was chosen at a k-point that splits degenerate levels, and in PBEsol unless another came close there, so a higher one may be the true one."], "caution": "Some of these results are doubtful; see the notes after them.", "values": {"host_band_gap_eV": 1.22, "stable_charges": [1, 0, -1, -2], "transition_levels": [{"charges": "+1/0", "above_valence_band_eV": 0.16, "below_conduction_band_eV": 1.05}, {"charges": "0/-1", "above_valence_band_eV": 0.56, "below_conduction_band_eV": 0.66}, {"charges": "-1/-2", "above_valence_band_eV": 1.11, "below_conduction_band_eV": 0.11}]}, "structure": {"cell": {"a": 3.271, "c": 12.923}, "sites": [["Mo", "1a", 0, 0, 0], ["Mo", "1b", "1/3", "2/3", 0.4902], ["Se", "1a", 0, 0, 0.361], ["Se", "1a", 0, 0, 0.6193], ["Se", "1b", "1/3", "2/3", 0.8699], ["S", "1b", "1/3", "2/3", 0.117]], "relaxed_in": "r²SCAN+rVV10", "starting_structure": "a calculated one from the Open Quantum Materials Database"}, "ground_state": {"method": "r²SCAN+rVV10", "program": "our DFT code", "energy_above_hull_meV_per_atom": 7, "magnetic_order": "none"}, "notes_on_the_results": {"notes": ["VASP then ran HSE06 on seven of the defect's structures and on the perfect cell, with the atoms held. Those are the states that were stable in r²SCAN or might become so, and the hybrid hasn't tested any other charge. The valence-band top is the perfect cell's highest level, moved by r²SCAN's step from its k-point to the true top, and the gap of 1.2 eV is HSE06's by our DFT code.", "A hybrid can put a charge's structures and spins in another order than r²SCAN+rVV10 does, and tends to favour bonds between anions. So any other one that r²SCAN+rVV10 had relaxed was to be repeated too, if by r²SCAN+rVV10's differences of energy it would come within 0.2 eV of being stable in HSE06, or within 0.8 eV where it has more such bonds than r²SCAN+rVV10's choice. That added seven runs, at a charge of +2, +1, 0, −1 and −2. For the charge of +1, a state with three unpaired electrons lies 0.07 eV below the first one that HSE06 ran, and takes its place. r²SCAN+rVV10 had put it about as low as its own choice.", "As the Fermi level rises through the gap, the defect's charge goes from +1 to 0, then −1, then −2. (+1/0) lies 0.16 eV above the valence-band top and 1.05 eV below the conduction-band bottom. (0/−1) lies 0.56 eV above the valence-band top and 0.66 eV below the conduction-band bottom. (−1/−2) lies 1.11 eV above the valence-band top and 0.11 eV below the conduction-band bottom.", "Counting from the valence-band top, the study from r²SCAN+rVV10's energies, in the same gap, has (+1/0) at 0.15 eV; (0/−1) at 0.53 eV; (−1/−2) at 1.02 eV.", "At a charge of −2, with four unpaired electrons and 81% of the atoms' spin on six Mo and two Se, its 6 nearest Se (at first 2.52 Å away) move by up to 0.2 Å inwards. At a charge of −1, with three unpaired electrons and 72% of the atoms' spin on four Mo and two Se, its 6 nearest Se (at first 2.52 Å away) move by up to 0.2 Å inwards. At a charge of 0, with two unpaired electrons and 56% of the atoms' spin on four Mo, its 6 nearest Se (at first 2.52 Å away) move by up to 0.1 Å outwards and 0.3 Å inwards. At a charge of +1, with three unpaired electrons and 71% of the atoms' spin on two Mo and five Se, its 6 nearest Se (at first 2.52 Å away) move by up to 0.1 Å outwards and 0.2 Å inwards.", "At a charge of −2 or above, the vacancy's holes can bond the anions around it in many ways. So further starting structures brought those anions together, or moved one towards the empty site. The most promising new structures, if any, were also relaxed in r²SCAN+rVV10, and count where it finds them clearly lower. A still lower one isn't ruled out. That near the conduction-band bottom, and at so high a charge, (−1/−2) may not lie in the gap at all, given the error of the correction for the cell's size. Not every starting structure settled in the search for a distortion that traps a hole at a charge of −4, so a lower state at a charge of −3 may have been missed.", "The remaining notes are on the crystal's structure and ground state.", "At its size, the gap in r²SCAN+rVV10 is typically 20 to 40% too narrow, by our tests, and can be under half the real one."]}, "run_times": {"this_property": ["Our DFT code, r²SCAN single point, 2 runs (6 atoms): 4 s (98 k-points) and 7 s (432 k-points) on 4 vCPUs (AMD EPYC).", "Our DFT code, r²SCAN single point with band energies, 3 runs (6 atoms, 225 k-points): from 5 s (bands at 12 k-points) to 13 s (bands at 123 k-points) on 4 vCPUs (AMD EPYC), summing to 27 s.", "Our DFT code, HSE06 single point with band energies (6 atoms, 144 k-points, bands at 2 k-points): 42 s on 16 vCPUs (AMD EPYC).", "Our DFT code, HSE06 single point (6 atoms, 144 k-points): 31 s on 16 vCPUs (AMD EPYC).", "Our DFT code, r²SCAN DFPT Γ-point phonons, permittivity and Born charges with their ground state (6 atoms, 225 k-points, further k-points of its own for the field's response): 28 s on 16 vCPUs (AMD EPYC).", "pydefect, finite-size charge corrections, 64 runs: 2 to 3 s each on 4 vCPUs (AMD EPYC), summing to 2.6 min.", "Its runs, timed or not, include those on the perfect crystal, and the semilocal search for the defect's structures."]}}